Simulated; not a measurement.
{"formula": "CaSnS2F", "space_group": "P4/nmm", "property": "lattice thermal conductivity", "of": {"temperature_K": 600}, "method": {"name": "the phonons' Boltzmann equation with three-phonon, four-phonon and isotope scattering but none by electrons, and wave-like tunnelling between branches, on forces from r²SCAN+rVV10", "program": "The DFT code, phono3py 4.13 and FourPhonon 1.3, with our own scripts for the force constants", "known_error": "In our test on six metals, against the lattice's part in published calculations that have the electrons' scattering, three came within 15% and three were about 2 to 4 times too high, and four carbides and nitrides that we checked for their high values were 4 to 9 times too high."}, "notes": ["The crystal is taken as perfectly ordered, and any mixing of its elements on one kind of site, as in a solid solution, would usually lower the conductivity, and greatly if their masses differ widely.", "The conductivity is a mean over directions, for the perfect lattice as it is at 0 K, whether or not that survives to this temperature.", "The force constants were fitted to the forces in 82 randomly displaced supercells, without the long-range forces of Born charges, which need a gap.", "The strongest bonds set the cubic forces' share, which says little of a loosely held atom.", "The carriers' medians are weighted by the heat that each mode carries, and that of the free path needn't be the product of the other two. These medians follow whichever modes still carry the heat, so more scattering can raise them.", "Branches are counted from the lowest at each wavevector.", "The phonons' mesh has 1,125 wavevectors, and a listed mode's share of the heat is that of all its equivalent wavevectors together. The modes nearest Γ also stand for the longer waves that the mesh misses, so their shares, and those of the lowest frequencies, depend on the mesh. The four-phonon rates are sampled at random, so the lifetime and share of a mode that is scattered mostly that way can be far off.", "Tunnelling between branches is in the conductivity, and is left out of the shares of the heat and of the medians.", "An element's sites are numbered in the order in which the structure lists them.", "The heat capacity and the diffusivity too are the vibrations' alone.", "The supercells' electrons are smeared by 0.2 eV, which weakens any anomaly that comes from the Fermi surface.", "Wavevectors q are in the reciprocal axes of the conventional cell.", "The values leave out spin–orbit coupling."], "caution": "Some of these results are doubtful; see the notes after them.", "structure": {"origin_choice": 2, "cell": {"a": 3.761, "c": 14.019}, "sites": [["Ca", "2c", 0.25, 0.25, 0.0967], ["Sn", "2c", 0.25, 0.25, 0.6426], ["S", "2c", 0.25, 0.25, 0.396], ["S", "2c", 0.25, 0.25, 0.814], ["F", "2a", 0.75, 0.25, 0]], "relaxed_in": "r²SCAN+rVV10", "starting_structure": "a calculated one from the Alexandria database"}, "values": {"conductivity_W_per_m_K": 2.1, "conductivity_by_axis_W_per_m_K": {"a": 2.9, "b": 2.9, "c": null}, "isotopically_pure_conductivity_W_per_m_K": 2.1, "conductivity_in_100_nm_grains_W_per_m_K": 1.9, "frequency_below_which_heat_is_carried_in_100_nm_grains_cm-1": {"50%": 100, "90%": 229}, "percent_of_heat_by_the_lowest_three_branches_in_100_nm_grains": 29, "lattice_thermal_diffusivity_mm2_per_s": 1.0, "isochoric_heat_capacity_MJ_per_m3_K": 2.04, "heat_carriers": {"median_free_path_nm": 4.8, "median_speed_km_per_s": 2.6, "median_lifetime_ps": 1.6, "percent_of_heat_capacity_that_carries_half_the_heat": 3.5}, "frequency_below_which_heat_is_carried_cm-1": {"50%": 86, "90%": 218}, "percent_of_heat_by_frequency_cm-1": {"0 to 50": 32, "50 to 100": 23, "100 to 150": 18, "150 to 200": 15, "200 to 250": 5, "250 to 300": 3, "over 300": 4}, "percent_of_heat_by_branch": {"1": 15, "2": 8, "3": 11, "4": 6, "5": 8, "6": 7, "7 to 30": 45}, "modes_that_carry_the_most_heat": [{"branch": 3, "at": "q = (1/15, 0, 0)", "equivalent_wavevectors": 4, "frequency_cm-1": 34, "speed_km_per_s": 5.5, "lifetime_ps": 13, "percent_of_heat": 3.3}, {"branch": 3, "at": "q = (1/15, 0, 1/5)", "equivalent_wavevectors": 8, "frequency_cm-1": 37, "speed_km_per_s": 5.2, "lifetime_ps": 9.4, "percent_of_heat": 3.2}, {"branch": 1, "at": "q = (1/15, 0, 1/5)", "equivalent_wavevectors": 8, "frequency_cm-1": 18, "speed_km_per_s": 2.3, "lifetime_ps": 32, "percent_of_heat": 2.1}, {"branch": 3, "at": "q = (0, 0, 1/5)", "equivalent_wavevectors": 2, "frequency_cm-1": 18, "speed_km_per_s": 3.5, "lifetime_ps": 42, "percent_of_heat": 1.6}, {"branch": 1, "at": "q = (1/15, 0, 0)", "equivalent_wavevectors": 4, "frequency_cm-1": 13, "speed_km_per_s": 2.5, "lifetime_ps": 27, "percent_of_heat": 1.4}, {"branch": 2, "at": "q = (1/15, 1/15, 1/5)", "equivalent_wavevectors": 8, "frequency_cm-1": 32, "speed_km_per_s": 3.3, "lifetime_ps": 9.9, "percent_of_heat": 1.2}, {"branch": 4, "at": "q = (1/15, 0, 2/5)", "equivalent_wavevectors": 8, "frequency_cm-1": 38, "speed_km_per_s": 4.0, "lifetime_ps": 8.3, "percent_of_heat": 1.2}, {"branch": 2, "at": "q = (1/15, 1/15, 0)", "equivalent_wavevectors": 4, "frequency_cm-1": 31, "speed_km_per_s": 3.4, "lifetime_ps": 14, "percent_of_heat": 1.1}], "heat_capacity_weighted_anharmonic_linewidth_percent_of_frequency": 5.9, "that_linewidth_without_four_phonon_scattering_percent": 3.9, "cubic_forces_at_classical_thermal_displacements_percent_of_harmonic": 30, "four_phonon_percent_of_heat_carrying_phonons_scattering": 18, "tunnelling_percent_of_conductivity": 11}, "ground_state": {"method": "r²SCAN+rVV10", "program": "dft", "energy_above_hull_meV_per_atom": 45, "magnetic_order": "none"}, "notes_on_the_results": {"notes": ["The lowest value by direction isn't settled, since much of it is tunnelling between modes, which this method overestimates across weakly bound layers or chains. So only the highest counts as a value.", "In r²SCAN+rVV10 the crystal has no gap, or one of under 0.1 eV. Heat that electrons carry, which is most of a good metal's, is left out, and so is their scattering of phonons. In our test, InAs, InSb and black phosphorus, whose calculated gaps are under 0.1 eV, came within 13% of their measured conductivities. Cu, TiC and θ-TaN came within 15% of the lattice's part in published calculations that have that scattering, but W was 4 times as high. Al was about 2 to 3.5 times as high as published even without it. TiN, HfN, TaC and NbC, which were checked for their high values, were 4 to 9 times as high as published lattice parts.", "The conductivity would be 26% higher without four-phonon scattering, and 2% lower in the relaxation-time approximation.", "Our own correction for the longest sound waves, which phono3py's mesh samples poorly, gives 6% of the conductivity.", "The grains' walls are taken to scatter every phonon. The conductivity in grains includes 0.23 W/(m K) of tunnelling, which was calculated again with the walls' scattering added to the modes' widths.", "Tunnelling isn't calculated again for the mean values without four-phonon scattering and with one isotope of each element, but is held at 0.23 W/(m K).", "By the fitted force constants, the lowest optical mode at Γ is 39 cm⁻¹, moving the atoms mostly perpendicular to c, with 83% of its kinetic energy on Sn and 17% on S (15% on S1); and the lowest mode of the waves that double the cell, at Z, is 20 cm⁻¹, moving the atoms mostly perpendicular to c, with 43% of its kinetic energy on Sn, 25% on S (16% on S2), 22% on Ca and 10% on F. Under 40 cm⁻¹ the fit can be off by tens of cm⁻¹, and can hide a weak instability. A mode can be low because its atoms are heavy, so these shares needn't show which atom is held most loosely.", "At 600 K its phonons are strongly damped. Heat then also shifts their frequencies, which is left out, and can change the value by a third or more.", "A separate calculation of its harmonic spectrum, by frozen waves, found no imaginary mode at its own wavevectors."]}, "run_times": {"this_property": ["Drawing of randomly displaced supercells: 1 s on 4 vCPUs (AMD EPYC).", "r²SCAN+rVV10 single point, 86 runs: from 14 s (30 atoms, 30 k-points) to 95 s (50 atoms, 54 k-points) on 16 vCPUs, summing to 55 min.", "phono3py and FourPhonon, phonon Boltzmann transport with three-phonon scattering and randomly sampled four-phonon processes, after a fit of force constants to given forces (10 atoms, 1,125 three-phonon q-points): 4.0 min on 16 vCPUs (AMD EPYC).", "Together these used 16 vCPU-hours."]}}